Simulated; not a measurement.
{"formula": "PuBr3F", "space_group": "P1", "property": "electric field gradients and quadrupole couplings", "method": {"name": "r²SCAN+rVV10", "program": "dft", "known_error": "In our tests on 74 crystals, none a known magnet or with a U, 83 quadrupole couplings lay typically 10% from the measured ones, but small ones can be far off, and in four salts with nearly degenerate d orbitals Fe's Mössbauer splittings were mostly 1.6 to 3 times too large."}, "notes": ["The gradients are for atoms at rest. Vzz is the tensor's principal value of largest size. A coupling is the size of eQVzz/h, for the isotope's tabulated quadrupole moment Q (Stone, IAEA, INDC(NDS)-0833, 2021). A site's number counts its element's sites in the structure's order.", "Spin–orbit coupling is left out, which can move the gradients at and beside Pu. In our tests it moved some heavy elements' by next to nothing, and Bi's in Bi₂Se₃ by over half.", "The gradients are those of the magnetic state, whose order, uneven filling of the orbitals or slight distortion can give a site a gradient or an asymmetry that the structure's symmetry forbids. Where it makes a site's atoms differ, the largest is given. An NQR line leaves out the hyperfine field of that order, which would split it.", "The remaining notes are on the crystal's structure and ground state.", "A partly filled 5f shell has several states in r²SCAN, and a calculation can end in one that is up to 0.1 eV per atom above the lowest, with another gap and another ranking of the magnetic orders.", "r²SCAN puts the filled 5f levels of plutonium too high and the empty ones too low, so the real gap may be much wider than r²SCAN's, as it was by 1.5 to 2 eV in our tests of three dioxides.", "r²SCAN+rVV10 can choose the wrong magnetic order, or give one to a crystal that really has none."], "caution": "Some of these results are doubtful; see the notes after them.", "values": {"sites": {"Pu1": {"Vzz_1e21_V_per_m2": null}, "Pu2": {"Vzz_1e21_V_per_m2": null}, "Br1": {"Vzz_1e21_V_per_m2": -17.3, "asymmetry": 0.03, "Vzz_axis": "at 88° to its shortest bond (to Pu)", "isotope": "79Br", "quadrupole_coupling_size_MHz": 129, "highest_NQR_line_MHz": 64.5}, "Br2": {"Vzz_1e21_V_per_m2": -17.9, "asymmetry": 0.28, "Vzz_axis": "at 89° to its shortest bond (to Pu)", "isotope": "79Br", "quadrupole_coupling_size_MHz": 134, "highest_NQR_line_MHz": 67.8}, "Br3": {"Vzz_1e21_V_per_m2": -15.4, "asymmetry": 0.26, "Vzz_axis": "at 80° to its shortest bond (to Pu)", "isotope": "79Br", "quadrupole_coupling_size_MHz": 115, "highest_NQR_line_MHz": 58.3}, "Br4": {"Vzz_1e21_V_per_m2": 9.14, "asymmetry": 0.92, "Vzz_axis": "at 21° to its shortest bond (to Pu)", "isotope": "79Br", "quadrupole_coupling_size_MHz": 68.2, "highest_NQR_line_MHz": 38.7}, "Br5": {"Vzz_1e21_V_per_m2": 8.93, "asymmetry": 0.92, "Vzz_axis": "at 16° to its shortest bond (to Pu)", "isotope": "79Br", "quadrupole_coupling_size_MHz": 66.7, "highest_NQR_line_MHz": 37.8}, "Br6": {"Vzz_1e21_V_per_m2": -14.2, "asymmetry": 0.13, "Vzz_axis": "at 83° to its shortest bond (to Pu)", "isotope": "79Br", "quadrupole_coupling_size_MHz": 106, "highest_NQR_line_MHz": 53.1}, "F1": {"Vzz_1e21_V_per_m2": 4.84, "asymmetry": 0.34}, "F2": {"Vzz_1e21_V_per_m2": 3.42, "asymmetry": 0.6}}}, "structure": {"cell": {"a": 7.471, "b": 7.47, "c": 6.813, "alpha": 112.31, "beta": 92.28, "gamma": 115.48}, "sites": [["Pu", "1a", 0, 0, 0], ["Pu", "1a", 0.5195, 0.0656, 0.8185], ["Br", "1a", 0.1449, 0.7017, 0.8034], ["Br", "1a", 0.2193, 0.203, 0.7475], ["Br", "1a", 0.3981, 0.2459, 0.2515], ["Br", "1a", 0.3884, 0.8093, 0.3887], ["Br", "1a", 0.824, 0.7731, 0.22], ["Br", "1a", 0.8781, 0.3088, 0.2077], ["F", "1a", 0.7035, 0.8821, 0.7875], ["F", "1a", 0.7199, 0.3076, 0.7522]], "relaxed_in": "r²SCAN+rVV10", "starting_structure": "a calculated one from the Alexandria database"}, "ground_state": {"method": "r²SCAN+rVV10", "program": "dft", "energy_above_hull_meV_per_atom": 118, "magnetic_order": "ferromagnetic", "kind_of_order_is_decided_in_this_method": false}, "notes_on_the_results": {"notes": ["In 10²¹ V/m², Vzz comes out as −42.3 (asymmetry 0.60) at Pu1 and −28.3 (asymmetry 0.25) at Pu2. That isn't given as a value, since the f shell may be partly filled, and this calculation can't be relied on for which of its orbitals are filled.", "By Löwdin's projections, Br1's p orbital along the axis of Vzz holds 1.82 electrons, and the two across it 1.68 each on average; Br2's p orbital along the axis of Vzz holds 1.83 electrons, and the two across it 1.69 each on average; Br3's p orbital along the axis of Vzz holds 1.82 electrons, and the two across it 1.70 each on average. These counts move charge from anions to cations, so they compare only between sites with like neighbours, and to about 0.03 electron. In our tests an imbalance of under 0.2 electron followed the gradient poorly.", "Where the asymmetry is near 1, Vzz's sign and axis say little.", "The remaining notes are on the crystal's structure and ground state.", "The crystal's relaxation moved far from the starting structure.", "The ground state's moments on plutonium are the spins alone, without the orbital moments that spin–orbit coupling brings. The real moments on plutonium, and their order, may be quite different, or they may vanish.", "The magnetic order is undecided, since the lowest states are too close to rank with confidence.", "The gap depends on the order: in r²SCAN+rVV10 and on the same k-points, another state, with opposed spins and no net moment, has a gap that is 0.09 eV wider."]}, "run_times": {"this_property": ["r²SCAN+rVV10 single point with electric field gradients (10 atoms, 150 k-points, spin-polarised): 6.1 min on 16 vCPUs (Intel Xeon).", "r²SCAN+rVV10 single point (10 atoms, 150 k-points, spin-polarised): 8.1 min on 16 vCPUs (Intel Xeon).", "Together these used 3.8 vCPU-hours."]}}